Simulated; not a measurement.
{"formula": "Ni7Ge4", "space_group": "P-6m2", "property": "orbital make-up of the electronic states", "method": {"name": "r²SCAN, with Löwdin's projections of the states", "program": "our DFT code", "known_error": "In our tests on 61 crystals, our DFT code and VASP agreed within 0.05 eV on a centre and 1 point on a share nine times in ten, but another choice of orbitals often changes a share by 10 to 60% of itself, and typically moves a centre by 0.1 eV, or by 0.3 for an early metal's d and 0.7 for a metal's p."}, "notes": ["Our DFT code projects the states on free atoms' orbitals, made orthogonal by Löwdin's method, and our own script averages over energy, so counts and shares are approximate.", "A shell's centre is the mean energy of the middle 80% of its filled states, over all its element's atoms, and its marks are the means around their 10% and 90% points. Its count includes its share of the bonds, so a formally empty shell has one too.", "Energies are from the Fermi level, and states are counted down to −12 eV, or −17 for Ge 4s and Ge 4p. A shell may have gaps between its marks, so its centre is a mean and needn't be a level. Weight in a distant band can pull a mark far out, and the centre too.", "Densities of states are of both spins, and are converged to about 5%, except beside narrow peaks and in dips. Those at the Fermi level are averaged over about 0.1 eV, so beside a steep edge they take in its tail.", "The rest of the states lies in shells that aren't named, such as most elements' outer s, or in no orbital, as between the atoms. Most metals' empty p shells aren't projected on, so their neighbours' counts and shares take in part of that weight."], "caution": "The crystal's structure or ground state is in some doubt; see the notes after the results.", "structure": {"cell": {"a": 3.936, "c": 9.93}, "sites": [["Ni", "1a", 0, 0, 0], ["Ni", "2h", "1/3", "2/3", 0.127], ["Ni", "2h", "1/3", "2/3", 0.3791], ["Ni", "2i", "2/3", "1/3", 0.2554], ["Ge", "1e", "2/3", "1/3", 0], ["Ge", "1f", "2/3", "1/3", 0.5], ["Ge", "2g", 0, 0, 0.2559]], "relaxed_in": "r²SCAN", "starting_structure": "a calculated one from the Alexandria database"}, "values": {"filled_shells": {"Ni 3d": {"electrons_per_atom": 8.9, "centre_eV": -2.2, "lower_mark_eV": -4.2, "upper_mark_eV": -0.9}, "Ge 4s": {"electrons_per_atom": 1.5, "centre_eV": -9.76, "lower_mark_eV": -11.8, "upper_mark_eV": -5.0}, "Ge 4p": {"electrons_per_atom": 3.0, "centre_eV": -4.54, "lower_mark_eV": -7.6, "upper_mark_eV": -1.5}}, "states_at_the_fermi_level_per_eV_per_atom": 0.63, "mean_states_per_eV_per_atom_in_ranges_from_the_fermi_level": {"−1.5 to 0 eV": 1.4, "−0.3 to 0 eV": 0.53, "0 to 0.3 eV": 0.55, "0 to 1.5 eV": 0.37}, "shares_at_the_fermi_level_percent": {"Ni 3d": 72, "Ge 4p": 21, "Ge 4s": 3, "the rest": 5}, "states_at_the_fermi_level_per_eV_per_atom_of_its_element": {"Ni 3d": 0.72, "Ge 4s": 0.045, "Ge 4p": 0.36}}, "ground_state": {"method": "r²SCAN", "program": "our DFT code", "energy_above_hull_meV_per_atom": 46, "magnetic_order": "none"}, "notes_on_the_results": {"notes": ["Within 1.5 eV of the Fermi level the density of states, per eV and atom and averaged over about 0.1 eV, is highest (3.10) at −1.35 eV. It stays above half of that from −1.68 to −1.07 eV, which reaches beyond those 1.5 eV. Within 1.5 eV of the Fermi level it is lowest (0.29) at +0.65 eV.", "The remaining notes are on the crystal's structure and ground state.", "Another structure of this formula, one from the Materials Project in space group Imm2, lies 20 meV per atom below the crystal."]}, "run_times": {"this_property": ["Our DFT code, r²SCAN single point with density of states (11 atoms, 400 k-points, 2,527-point k-mesh for the density of states): 30 s on 16 vCPUs (AMD EPYC)."]}}